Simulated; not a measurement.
{"what": "the Si 2p and O 1s XPS lines at a defect", "defect": "a dangling bond on Si, backed by two Si and one O", "place": "0.6 Å into the Si from interface 2, the lower (001) face of Si under HfO₂", "stack": "HfO₂ on Si(001)", "series": ["XPS lines: the dangling bonds of one stack, in a stack of HfO₂ on Si(001)"], "model": "The clean cell has 237 atoms and is 10.9 × 10.9 Å in the plane. It repeats 17 Å of Si and 14 Å of amorphous HfO₂, with no vacuum. The cell is a periodic stack of 17 Å of Si(001), at its own r²SCAN lattice in the plane, and 14 Å of amorphous HfO₂, of about 10.0 g/cm³. The channel's two faces have 24 Si–O and 4 Si–H bonds, and 2 Si–Si between their own atoms. The film has just enough oxygen to close every shell. The learned potentials NEP89 and PET-MAD melted the film and cooled it over about 160 ps, with restraints that kept the faces' chosen bonds, the layers and a small dipole, and kept it from crystallising. It was chosen from several such quenches for a clean gap and a weak field in the channel, in r²SCAN. r²SCAN made and undid 24 defects in it, to let it settle, and relaxed its atoms and its period. A real interface has many local structures, and this is only one model.", "method": "XPS binding energies by ΔSCF in VASP 6.6.1, with plane waves to 420 eV and PAW potentials, in the screened hybrid HSE06, the meta-GGA r²SCAN and the GGA PBEsol, each self-consistent. A binding energy is the total energy with one core electron taken from one atom, less the ground state's, with the atoms held. The valence electrons relax about the hole. The hole is spherical and has no spin, and the other core electrons are frozen, so there are no multiplets, spin–orbit splittings, satellites or widths. The structures were relaxed beforehand in our DFT code's HSE06. The runs have the one k-point (¼, ¼, ¼). The electron leaves the cell, and the hole's periodic images are removed by this study's own solution of Komsa and Pasquarello's model, with the layers' calculated optical permittivities. That leaves a lone hole at its nearest interface, with the thick layer on each side going on for ever, and with any layer of under 8.5 Å between them as it is. No layer has free carriers. The defect has the lowest form that a search found near its site, from starts that were built by rule or proposed by learned potentials. It's named as it was built, and its bonds show what it became. Only a few of the added and near atoms have a hole. Most near ones were picked for a bond to an added atom or for the largest change of their potential in our DFT code, so they aren't typical. Each charge has the spin that a search for lower electronic states found in our DFT code, and keeps it with the hole. Of the charges that stayed at the defect, those given are up to three that HSE06 has lowest as the Fermi level crosses the gap of Si, with the one at its top, and the neutral one of a bare O vacancy. None under −4 was tried, and those over +4 only for some impurities and added protons. The defect's own images are removed by that model too, with static permittivities, and its cell is lined up with the clean stack at the far atoms. The PAW files are H, Hf_sv_GW, O and Si_GW. VASP's warning from BRMIX comes once, as a charged cell's run starts from neutral atoms' densities, and is harmless there. Where mixing didn't settle, a run went on by direct minimisation, and any error from FEXCP is that first try's.", "known_errors": "Against measurements, this study's HSE06 values (r²SCAN's at metals) were off on average by 0.32 eV (28.4%) in 55 shifts of atoms at interfaces or defects (with the right sign in 50 of the 51 of 0.3 eV or more), 0.33 eV (12.1%) in 16 shifts between layers (with the right sign in 16 of the 16 of 0.3 eV or more) and 0.42 eV (42% of a typical shift of 1 eV) in 38 lines counted from another element's or from a metal's Fermi level. Our marks are 25% with nine right signs in ten for each of the first two groups, and 0.5 eV for the third. By those, the first misses. Without GeO₂'s values, whose miss led us to change Ge's PAW file, the first group was 0.29 eV (26.6%) off, and the first misses. 49 more measured values have no calculated one. A measured peak's assignment to a bonding is itself often inferred, and some were measured on another shell, as Ga's and Ge's 3d. Of the shifts in the first two groups, Si's 36 were 0.20 eV (10.8%) off; O's 12 were 0.50 eV (32.1%) off. As a test of the frozen core, HSE06's shifts between gas molecules were set against all-electron ΔSCF in PySCF: Si 2p was, on average over 5 shifts, 0.26 eV (12%) too large; O 1s was, on average over 15 shifts, 0.02 eV (1%) off. In r²SCAN, a cell of twice the area moved six shifts in three clean stacks by up to 0.04 eV (4% of a shift of 1 eV), and a 4 × 4 mesh of k-points by up to 0.01. A shift between two layers includes this model's interface dipole. Its error can only be judged from the band offsets, which have the functional's own error too. In our DFT code's HSE06 its barrier for holes from Si into amorphous HfO₂, as a mean over its interfaces, is 0.20 eV (8%) under the median of 6 laboratories' measurements, which span 0.6 eV. Over this study's defects the size checks average 0.02, 0.03 and 0.07 eV at charges 0, ±1 and ±2 (about 9, 3 and 6% of the initial-state changes), though far-reaching forms have none. At ±3 and ±4, where few have one, the correction for the defect's images averages 0.4 eV (25%). No higher charge has one, so those are the least sure. ", "notes": ["An unpaired electron splits the lines of the atoms that it lies on, and the values are of the mean.", "No value is given where it wasn't run, as r²SCAN's hole had drawn electrons into an empty level. That is so in HSE06 for Si4 in charge +1 and Si4 in charge 0.", "No value is given where the hole pulls an empty level under the filled ones, and draws electrons into it, which sudden photoemission need not do. That is so in r²SCAN and PBEsol for Si4 in charge +1 and Si4 in charge 0."], "conventions": "A shift is positive where the binding energy is higher, and counts from a layer's mean line in the clean stack: Si 2p from that of the Si and O 1s from that of the amorphous HfO₂. A mean line is that of the layer's regular inner atoms, with their mean initial state and the mean screening of up to three of them. A shift's initial-state part is that of the core's Kohn–Sham level in the ground state, and its final-state part is the rest, which comes from how the hole is screened. Each binding energy is calculated as a difference from the same line in a gas, and put on an absolute scale by the measured Si 2p at 107.3 eV in SiH₄ (as given in Ozaki, arXiv:1607.05544, 2016) and O 1s at 539.9 eV in H₂O (as given in Huang, J. Chem. Theory Comput., 20, 7990, 2024). A shift uses no measured value. The valence edge of Si is its bulk's, at the layer's middle in the clean stack, in each functional's own bands, and a crystal's includes spin–orbit coupling. Its distance from this cell's last filled level is our DFT code's, with r²SCAN's for PBEsol. A measurement from the Fermi level is higher by that level's height over the edge. An IAO charge is an atom's charge in our DFT code's intrinsic atomic orbitals, in HSE06, without the hole. Atoms keep their numbers in the clean stack. A depth counts from the plane that divides two layers, which an interface's own atoms can lie on either side of. Interface 1 is the upper (001) face of Si under HfO₂. Interface 2 is the lower (001) face of Si under HfO₂. Added atoms follow the last. A change is an atom's binding energy with the defect, less its own in the clean stack. Places in Å count from the defect's centre, with z across the layers. A size check is what a cell of twice the area, relaxed again, would add to a line's initial-state part, going by the potential at that atom in our DFT code's HSE06. The values don't include it.", "mean_lines_of_the_clean_stack": [{"line": "Si 2p", "layer": "Si", "inner_atoms": 72, "of_which_a_hole_counts_in_the_mean": 1, "shift_eV": "the zero", "Si 2p binding energy from the valence edge of Si, eV": {"HSE06": 99.17, "r²SCAN": 99.31, "PBEsol": 99.63}, "standard_deviation_of_their_initial_state_shifts_in_PBEsol_eV": 0.08, "slope_of_the_layer's_initial_state_shifts_along_z_in_PBEsol_eV_per_nm": 0.1, "part of the line that is screening by the other layers, in the continuum model, eV": 0.02}, {"line": "O 1s", "layer": "amorphous HfO₂", "inner_atoms": 57, "of_which_a_hole_counts_in_the_mean": 3, "shift_eV": "the zero", "O 1s binding energy from the valence edge of Si, eV": {"HSE06": 529.99, "r²SCAN": 530.26, "PBEsol": 530.58}, "standard_deviation_of_their_initial_state_shifts_in_PBEsol_eV": 0.27, "slope_of_the_layer's_initial_state_shifts_along_z_in_PBEsol_eV_per_nm": 0.28, "part of the line that is screening by the other layers, in the continuum model, eV": -0.06}], "the_same_atoms_in_the_clean_stack": [{"atom": "Si4", "place": "0.6 Å into the Si from interface 2", "bonds_angstrom": {"H122": 1.488, "O117": 1.635, "Si11": 2.318, "Si12": 2.326}, "iao_charge": 0.69, "Si 2p shift, eV": {"HSE06": 0.86, "r²SCAN": 0.91, "PBEsol": 0.76}, "parts_of_PBEsol's_shift_eV": {"initial_state": 0.23, "final_state": 0.53}}, {"atom": "O117", "place": "0.1 Å into the Si from interface 2", "bonds_angstrom": {"Si4": 1.635, "Si1": 1.64}, "bond_angles_degrees": [153], "iao_charge": -0.91, "O 1s shift, eV": {"HSE06": 0.67, "r²SCAN": 0.72, "PBEsol": 0.62}, "parts_of_PBEsol's_shift_eV": {"initial_state": 0.43, "final_state": 0.19}}], "with_the_defect": [{"charge": "+1", "net_spin_moment_mu_B": 0, "Fermi levels at which our DFT code's HSE06 has it lowest of the charges that stayed at the defect, in eV over the valence edge of Si where that layer comes nearest, in a gap of 1.13 eV": [0.0, 0.32], "place": "1.1 Å into the Si from interface 2", "broken_bonds_angstrom": {"O123–Hf211": 3.01}, "atoms_with_a_hole": [{"atom": "Si4", "which": "0.0 Å from the defect's centre", "place": "1.1 Å into the Si from interface 2", "bonds_angstrom": {"O117": 1.592, "Si12": 2.281, "Si11": 2.282}, "bond_angles_degrees": [109, 112, 132], "iao_charge": 0.83, "size_check_eV": 0.03}, {"atom": "O117", "which": "1.6 Å from the defect's centre", "place": "0.2 Å into the Si from interface 2", "bonds_angstrom": {"Si4": 1.592, "Si1": 1.673}, "bond_angles_degrees": [144], "iao_charge": -0.87, "O 1s shift, eV": {"HSE06": 1.36, "r²SCAN": 1.28, "PBEsol": 1.09}, "parts_of_PBEsol's_shift_eV": {"initial_state": 1.2, "final_state": -0.11}, "change_eV": {"HSE06": 0.7, "r²SCAN": 0.55, "PBEsol": 0.48}, "parts_of_PBEsol's_change_eV": {"initial_state": 0.76, "final_state": -0.28}, "size_check_eV": 0.02}], "near_atoms_angstrom": {"Si4": [0.0, 0.0, 0.0], "O117": [-0.94, 0.97, -0.85], "Si12": [1.78, 1.18, 0.8], "Si11": [-1.17, -1.76, 0.86], "Si1": [-2.16, 2.1, -0.73], "Si18": [0.26, 2.5, 2.06], "Si19": [-2.53, -0.26, 2.08], "Si20": [0.34, -3.01, 2.14], "Si23": [3.04, -0.32, 2.12], "Si27": [-1.11, 1.1, 3.41], "O202": [-0.28, 0.48, -3.83], "Si9": [-1.06, 3.79, 0.55], "Si16": [-3.83, 1.05, 0.58], "Si3": [-2.34, -3.28, -0.53], "Si5": [3.24, 2.42, -0.62], "O119": [-2.55, 2.27, -2.27], "Si28": [1.64, -1.62, 3.49]}, "PBEsol's initial-state changes of the near atoms' lines, with no hole, eV": {"Si4 2p": 1.22, "O117 1s": 0.76, "Si12 2p": 0.54, "Si11 2p": 0.62, "Si1 2p": 0.35, "Si18 2p": 0.42, "Si19 2p": 0.4, "Si20 2p": 0.28, "Si23 2p": 0.24, "Si27 2p": 0.25, "O202 1s": 0.16, "Si9 2p": 0.23, "Si16 2p": 0.18, "Si3 2p": 0.32, "Si5 2p": 0.0, "O119 1s": 0.25, "Si28 2p": 0.22}}, {"charge": "0", "net_spin_moment_mu_B": 1, "hirshfeld_spins_in_dft's_HSE06": {"Si4": 0.55}, "Fermi levels at which our DFT code's HSE06 has it lowest of the charges that stayed at the defect, in eV over the valence edge of Si where that layer comes nearest, in a gap of 1.13 eV": [0.32, 1.0], "place": "0.6 Å into the Si from interface 2", "atoms_with_a_hole": [{"atom": "Si4", "which": "0.0 Å from the defect's centre", "place": "0.6 Å into the Si from interface 2", "bonds_angstrom": {"O117": 1.636, "Si11": 2.323, "Si12": 2.33}, "bond_angles_degrees": [101, 104, 116], "iao_charge": 0.52, "size_check_eV": 0.0}, {"atom": "O117", "which": "1.6 Å from the defect's centre", "place": "0.2 Å into the Si from interface 2", "bonds_angstrom": {"Si4": 1.636, "Si1": 1.64}, "bond_angles_degrees": [157], "iao_charge": -0.9, "O 1s shift, eV": {"HSE06": 0.56, "r²SCAN": 0.62, "PBEsol": 0.51}, "parts_of_PBEsol's_shift_eV": {"initial_state": 0.49, "final_state": 0.02}, "change_eV": {"HSE06": -0.1, "r²SCAN": -0.11, "PBEsol": -0.11}, "parts_of_PBEsol's_change_eV": {"initial_state": 0.06, "final_state": -0.17}, "size_check_eV": 0.0}], "near_atoms_angstrom": {"Si4": [0.0, 0.0, 0.0], "O117": [-1.07, 1.14, -0.47], "Si11": [-1.26, -1.48, 1.27], "Si12": [1.54, 1.29, 1.18], "Si1": [-2.25, 2.28, -0.29], "O202": [-0.35, 0.78, -3.33], "Si19": [-2.66, -0.07, 2.5], "Si18": [0.15, 2.69, 2.48], "Si20": [0.19, -2.78, 2.57], "Si23": [2.88, -0.09, 2.53], "Si3": [-2.42, -3.04, -0.05], "Si5": [2.98, 2.5, -0.26], "O181": [2.38, 0.76, -3.09], "O134": [-0.77, -2.31, -3.15], "O119": [-2.66, 2.56, -1.81], "Si27": [-1.24, 1.3, 3.81], "Si9": [-1.16, 3.99, 0.99]}, "PBEsol's initial-state changes of the near atoms' lines, with no hole, eV": {"Si4 2p": 0.14, "O117 1s": 0.06, "Si11 2p": 0.08, "Si12 2p": 0.07, "Si1 2p": 0.0, "O202 1s": 0.0, "Si19 2p": 0.03, "Si18 2p": 0.02, "Si20 2p": 0.01, "Si23 2p": 0.01, "Si3 2p": 0.0, "Si5 2p": 0.01, "O181 1s": 0.0, "O134 1s": 0.0, "O119 1s": 0.02, "Si27 2p": 0.0, "Si9 2p": 0.0}}, {"charge": "−1", "net_spin_moment_mu_B": 0, "Fermi levels at which our DFT code's HSE06 has it lowest of the charges that stayed at the defect, in eV over the valence edge of Si where that layer comes nearest, in a gap of 1.13 eV": [1.0, 1.13], "place": "0.3 Å into the Si from interface 2", "new_bonds_angstrom": {"Hf179–O181": 2.58}, "atoms_with_a_hole": [{"atom": "Si4", "which": "0.0 Å from the defect's centre", "place": "0.3 Å into the Si from interface 2", "bonds_angstrom": {"O117": 1.703, "Si11": 2.38, "Si12": 2.39}, "bond_angles_degrees": [93, 96, 100], "iao_charge": 0.2, "Si 2p shift, eV": {"HSE06": -0.6, "r²SCAN": -0.53, "PBEsol": -0.44}, "parts_of_PBEsol's_shift_eV": {"initial_state": -0.6, "final_state": 0.16}, "change_eV": {"HSE06": -1.46, "r²SCAN": -1.44, "PBEsol": -1.2}, "parts_of_PBEsol's_change_eV": {"initial_state": -0.83, "final_state": -0.37}, "size_check_eV": -0.04}, {"atom": "O117", "which": "1.7 Å from the defect's centre", "place": "0.1 Å into the Si from interface 2", "bonds_angstrom": {"Si1": 1.621, "Si4": 1.703}, "bond_angles_degrees": [165], "iao_charge": -0.91, "O 1s shift, eV": {"HSE06": -0.26, "r²SCAN": -0.15, "PBEsol": -0.16}, "parts_of_PBEsol's_shift_eV": {"initial_state": -0.09, "final_state": -0.07}, "change_eV": {"HSE06": -0.92, "r²SCAN": -0.88, "PBEsol": -0.77}, "parts_of_PBEsol's_change_eV": {"initial_state": -0.53, "final_state": -0.24}, "size_check_eV": -0.02}], "near_atoms_angstrom": {"Si4": [0.0, 0.0, 0.0], "O117": [-1.15, 1.24, -0.19], "Si11": [-1.25, -1.27, 1.57], "Si12": [1.34, 1.3, 1.49], "O202": [-0.47, 0.96, -2.99], "Si1": [-2.29, 2.36, 0.07], "O134": [-0.81, -2.18, -2.78], "O181": [2.19, 0.78, -2.84], "Si3": [-2.45, -2.87, 0.35], "Si5": [2.81, 2.55, 0.12], "Hf179": [0.38, -0.83, -3.73], "Si19": [-2.73, 0.03, 2.83], "Si20": [0.09, -2.64, 2.92], "Si18": [0.08, 2.77, 2.82], "Si23": [2.77, 0.03, 2.87], "Hf211": [1.03, 2.41, -3.11], "O121": [-3.15, -2.41, -1.03]}, "PBEsol's initial-state changes of the near atoms' lines, with no hole, eV": {"Si4 2p": -0.83, "O117 1s": -0.53, "Si11 2p": -0.39, "Si12 2p": -0.36, "O202 1s": -0.13, "Si1 2p": -0.31, "O134 1s": -0.1, "O181 1s": 0.1, "Si3 2p": -0.25, "Si5 2p": -0.13, "Hf179 4f": 0.01, "Si19 2p": -0.25, "Si20 2p": -0.25, "Si18 2p": -0.28, "Si23 2p": -0.23, "Hf211 4f": -0.03, "O121 1s": -0.15}}], "agreement_of_the_functionals_on_the_changes": {"margin": 0.1, "all methods": {"on_each_atom's_sign": {"agree": 3, "disagree": 0, "too_close_to_tell": 1}, "on_each_pair's_order": {"agree": 6, "disagree": 0}}, "r²SCAN against HSE06": {"on_each_atom's_sign": {"agree": 3, "disagree": 0, "too_close_to_tell": 1}, "on_each_pair's_order": {"agree": 6, "disagree": 0}, "mean_difference": -0.025, "mean_absolute_difference_as_percent_of_the_mean_size": 6.9, "mean_absolute_difference_in_changes_between_atoms_as_percent_of_their_mean_size": 8.2}, "PBEsol against HSE06": {"on_each_atom's_sign": {"agree": 3, "disagree": 0, "too_close_to_tell": 1}, "on_each_pair's_order": {"agree": 6, "disagree": 0}, "mean_difference": 0.045, "mean_absolute_difference_as_percent_of_the_mean_size": 20.1, "mean_absolute_difference_in_changes_between_atoms_as_percent_of_their_mean_size": 21.9}}, "median minutes for one hole on 32 CPUs, with each functional starting from the last one's orbitals": {"PBEsol": 7.7, "r²SCAN": 7.6, "HSE06": 32.0}, "run_times": ["single points of the ground state in VASP, in PBEsol, then r²SCAN, then HSE06, 4 runs (236 to 237 atoms): 3,259 to 5,710 s each on 32 vCPUs (AMD EPYC).", "single points with a core hole in VASP, in PBEsol, then r²SCAN, then HSE06, 10 runs (236 to 237 atoms): 2,050 to 5,475 s each on 32 vCPUs (AMD EPYC, Intel Xeon).", "single points with a core hole in VASP, in PBEsol, then r²SCAN, 2 runs (236 atoms): 1,938 to 2,285 s each on 32 vCPUs (AMD EPYC, Intel Xeon)."]}